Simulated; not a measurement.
{"formula": "La3FeBi", "space_group": "R3m", "property": "optical response and colour of a metal", "method": {"name": "r²SCAN+rVV10", "program": "dft", "known_error": "In our tests on 21 metals, its reflectance near 633 nm missed the measured one by 4 percentage points in the median, but by 19 to 28 in copper, TiN and AuAl₂, and in an earlier test by 38 in VN."}, "notes": ["The spectrum is that of independent particles, without local fields or spin–orbit coupling. The free electrons' damping isn't calculated, but taken as 0.1 eV. The transitions between bands are smeared by 0.1 eV, and their lifetimes, which would smooth peaks and dips, are left out.", "A reflectance is a flat surface's at normal incidence, and the colour is that of its mirror reflection in daylight. They and ε are means over polarisations. The film is free-standing and has that mean ε, and the sunlight is AM1.5G. The sphere is far smaller than the wavelength, and a value for a range is a mean over photon energy. The dip is the lowest clear local minimum from 390 to 750 nm, and its place is only rough.", "r²SCAN+rVV10 misplaces the f levels of La, so the transitions from or to them are unreliable.", "The lowest plasmon is taken as the first energy at which ε₁ rises through zero with an ε₂ under 2, or under 5 if that zero is sharp. The strongest peak of energy loss can lie far higher. Over 8 eV ε₁ often grazes zero, so the plasmon can be many eV wide, and another zero could have counted. Its energy hasn't been tested against measurement.", "The remaining notes are on the crystal's structure and ground state.", "r²SCAN puts the magnetic metals Cr, Fe and Co too low in energy beside many of their compounds, so one that has been made can seem unstable, most of all where that element is among its competing phases."], "values": {"unscreened_plasma_energy_of_free_electrons_eV": 4.35, "polarisation_of_plasmon_and_onset": "none, as they are those of the mean ε", "lowest_plasmon_eV": 10.07, "interband_onset_eV": null, "reflectance_percent": {"450 nm": 49, "550 nm": 48, "633 nm": 47, "650 nm": 46}, "permittivity_at_633_nm": {"ε1": 7.6, "ε2": 18}, "dip_in_reflectance": {"wavelength_nm": 490, "reflectance_percent": 44}, "interband_ε2": {"0.5 eV": 21, "0.75 eV": 21, "1 eV": 24, "1.25 eV": 18, "1.5 eV": 18, "2 eV": 18, "3 eV": 21, "5 eV": 8.5}, "colour_CIELAB": {"L*": 74, "a*": 2, "b*": -1, "C*": 2}, "sunlight_absorbed_by_an_opaque_piece_percent": 48, "daylight_through_a_10_nm_film_percent": 25, "width_of_hyperbolic_range_eV": 0.0, "absorption_of_a_small_sphere_in_water_um2_per_um3": {"400 to 700 nm": 11, "700 to 1350 nm": 6.6}, "mean_interband_ε2_from_800_to_2500_nm": 20}, "structure": {"cell": {"a": 7.384, "c": 9.131}, "sites": [["La", "9b", 0.1653, 0.8347, 0], ["Fe", "3a", 0, 0, 0.1408], ["Bi", "3a", 0, 0, 0.6626]], "relaxed_in": "r²SCAN+rVV10", "starting_structure": "a calculated one from the Open Quantum Materials Database"}, "ground_state": {"method": "r²SCAN+rVV10", "program": "dft", "energy_above_hull_meV_per_atom": 134, "magnetic_order": "none"}, "notes_on_the_results": {"notes": ["The free electrons' plasma energy is 4.35 eV (4.4 across c and 4.3 along c). The mean ε₁ first rises through zero at 1.15 eV, but with an ε₂ of 20 that is too damped to count as a plasmon. The lowest zero that is sharp, or has little loss, is the plasmon at 10.07 eV.", "Up to 8 eV, the mean ε₂ of the transitions between bands has local peaks of 24 at 0.9 eV, 18 at 2.1 eV and 22 at 3.0 eV. It is already over 1 at 0.3 eV, the lowest energy that is looked at, so no onset is given. A clear window, in which it stays under 1 just above the plasmon, is looked for only where the plasmon lies under 5 eV.", "Between 0.5 and 5 eV, a small sphere of it in water absorbs with its most prominent peak at 2.44 eV, where its cross-section for each volume is 13 μm² per μm³ and ε is 4.7 + 15i for the polarisation that absorbs most. By 5 eV that cross-section has risen further, to 52. The sphere's plasmon needs ε₁ near −3.5 and a small ε₂.", "From 1.02 eV to 1.20 eV, ε₁ is negative for one polarisation and positive for another. But to count as hyperbolic it has to be larger in size than ε₂ in both, and no such range is 0.05 eV wide. Within that stretch it comes nearest at 1.12 eV, where ε is −2.1 + 23i across c and 1.7 + 19i along c."]}, "run_times": {"this_property": ["r²SCAN+rVV10 single point with independent-particle optics (5 atoms, 500 k-points, 114 bands, k·p interpolation between the k-points): 89 s on 4 vCPUs (AMD EPYC)."]}}